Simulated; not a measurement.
{"formula": "CeCuMgS3", "space_group": "P2_1/m", "property": "magnetic ground state among collinear orders", "method": {"name": "r²SCAN", "program": "dft", "known_error": "On compounds of Ce, Yb and the actinides in our tests, it told rightly whether a magnet has a net moment or is an antiferromagnet in 29 of 41, and gave moments to 30 of 43 that have no magnetic order. Its competing phases and elements may have used any of our builds. Put on one zero, their energies agreed within 0.13 meV per atom in nine of ten, but about one magnetic run in fifty ended in another state."}, "notes": ["The moments are spins alone, and a site's is that within a sphere whose radius is about 0.4 of its atom's shortest bond.", "r²SCAN leaves the 4f electron of trivalent Ce at the Fermi level, which can make an insulator a metal. A partly filled 4f shell has several states in r²SCAN, and a calculation can end in one that is up to 0.1 eV per atom above the lowest.", "Beside the open 4f shell of trivalent Ce, Eu or Yb, the gap in r²SCAN usually opens at the 4f levels, and was 4 to 8 times too narrow in our tests on five oxides.", "The moment on Ce is the spin alone, without the orbital moment, which opposes the spin and is usually larger."], "caution": "Some of these results are doubtful; see the notes after them.", "structure": {"cell": {"a": 7.719, "b": 3.818, "c": 8.348, "beta": 103.67}, "sites": [["Ce", "2e", 0.1914, 0.25, 0.2397], ["Cu", "2e", 0.0851, 0.25, 0.585], ["Mg", "2e", 0.6614, 0.25, 0.155], ["S", "2e", 0.1011, 0.25, 0.864], ["S", "2e", 0.567, 0.25, 0.8416], ["S", "2e", 0.7665, 0.25, 0.4818]], "relaxed_in": "r²SCAN", "starting_structure": "a calculated one from the Alexandria database"}, "values": {"magnetic_order": "ferromagnetic", "kind_of_order_is_decided_in_this_method": false, "net_moment_μB_per_formula_unit": 1.0, "magnetisation_T": 0.098, "site_moments_μB": {"Ce": 0.99}, "list_of_orders_from_another_structure_or_filling": [{"order": "spins opposed in all of the Ce–Ce pairs at 3.83 Å, half at 4.74 Å, half at 5.98 Å and half at 6.13 Å", "energy_meV_per_magnetic_atom": -105}, {"order": "spins opposed in none of the Ce–Ce pairs at 3.83 Å, all at 4.74 Å, none at 5.98 Å and all at 6.13 Å", "energy_meV_per_magnetic_atom": -95}, {"order": "spins opposed in none of the Ce–Ce pairs at 3.83 Å, all at 4.74 Å, none at 5.98 Å and none at 6.13 Å", "energy_meV_per_magnetic_atom": -95}, {"order": "spins opposed in none of the Ce–Ce pairs at 3.83 Å, none at 4.74 Å, all at 5.98 Å and none at 6.13 Å", "energy_meV_per_magnetic_atom": 0.0}, {"order": "parallel spins", "energy_meV_per_magnetic_atom": 0}]}, "ground_state": {"method": "r²SCAN", "program": "dft", "energy_above_hull_meV_per_atom": 37}, "notes_on_the_results": {"notes": ["By their coarse meshes of k-points, the list's energies can be several meV off.", "The magnetic order is undecided, since the lowest states are too close to rank with confidence. One of them has opposed spins and no net moment, and the values are for another.", "This is the lowest state found from ten collinear starts. The list's distances and energies, per Ce, are from rougher runs with fewer k-points, on the structure to which parallel spins first relaxed. With the two compared states relaxed and with the full k-points, the best other state (spins opposed in none of the pairs at 3.83 Å, all at 4.74 Å, all at 5.98 Å and all at 6.13 Å) lies 0.3 meV per Ce higher. The gap depends on the order: in r²SCAN and on the same k-points, another state, with opposed spins and no net moment, has a gap that is 0.10 eV wider. The list leaves out further states, from +0.1 up. In the list, the state at 0 is a metal.", "Parallel spins gain 107 meV per Ce by a distortion that changes the crystal's symmetry, to which an opposed order led, and the comparison allows for that. Much of that gain may come from another filling of the f orbitals, and not from the atoms' moves.", "A distortion to a lower symmetry shifts atoms by up to 0.02 Å, which is averaged out in the structure that is given.", "The list is from before parallel spins gained 107 meV per Ce, so its differences hold much of that gain, and aren't couplings of the spins."]}}